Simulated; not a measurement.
{"formula": "BaRhIn3", "space_group": "Cmmm", "property": "optical response and colour of a metal", "method": {"name": "r²SCAN", "program": "dft", "known_error": "In our tests on 21 metals, its reflectance near 633 nm missed the measured one by 4 percentage points in the median, but by 19 to 28 in copper, TiN and AuAl₂, and in an earlier test by 38 in VN."}, "notes": ["The spectrum is that of independent particles, without local fields or spin–orbit coupling. The free electrons' damping isn't calculated, but taken as 0.1 eV. The transitions between bands are smeared by 0.1 eV, and their lifetimes, which would smooth peaks and dips, are left out.", "A reflectance is a flat surface's at normal incidence, and the colour is that of its mirror reflection in daylight. They and ε are means over polarisations. The film is free-standing and has that mean ε, and the sunlight is AM1.5G. The sphere is far smaller than the wavelength, and a value for a range is a mean over photon energy.", "The lowest plasmon is taken as the first energy at which ε₁ rises through zero with an ε₂ under 2, or under 5 if that zero is sharp. The strongest peak of energy loss can lie far higher. Over 8 eV ε₁ often grazes zero, so the plasmon can be many eV wide, and another zero could have counted. Its energy hasn't been tested against measurement."], "structure": {"cell": {"a": 8.55, "b": 13.949, "c": 4.365}, "sites": [["Ba", "4i", 0, 0.2817, 0], ["Rh", "4g", 0.3055, 0, 0], ["In", "2a", 0, 0, 0], ["In", "2c", 0.5, 0, 0.5], ["In", "8q", 0.1926, 0.1154, 0.5]], "relaxed_in": "r²SCAN", "starting_structure": "a calculated one from the Alexandria database"}, "values": {"unscreened_plasma_energy_of_free_electrons_eV": 3.43, "least_unscreened_plasma_energy_over_polarisations_eV": 3.11, "polarisation_of_plasmon_and_onset": "along c", "lowest_plasmon_eV": 11.33, "interband_onset_eV": null, "reflectance_percent": {"450 nm": 47, "550 nm": 48, "633 nm": 53, "650 nm": 54}, "permittivity_at_633_nm": {"ε1": -2.5, "ε2": 15}, "interband_ε2": {"0.5 eV": 51, "0.75 eV": 42, "1 eV": 36, "1.25 eV": 27, "1.5 eV": 20, "2 eV": 14, "3 eV": 12, "5 eV": 6.8}, "plasmonic_quality_−ε1/ε2_at_633_nm": 0.17, "colour_CIELAB": {"L*": 75, "a*": 3, "b*": 2, "C*": 3}, "sunlight_absorbed_by_an_opaque_piece_percent": 43, "daylight_through_a_10_nm_film_percent": 32, "width_of_hyperbolic_range_eV": 0.0, "absorption_of_a_small_sphere_in_water_um2_per_um3": {"400 to 700 nm": 19, "700 to 1350 nm": 6.1}, "mean_interband_ε2_from_800_to_2500_nm": 34}, "ground_state": {"method": "r²SCAN", "program": "dft", "energy_above_hull_meV_per_atom": 56, "magnetic_order": "none"}, "notes_on_the_results": {"notes": ["The free electrons' plasma energy is 3.43 eV (3.3 along a, 3.1 along b and 3.9 along c). The plasmon is given for light polarised along c, where the crystal conducts best. That polarisation's ε₁ first rises through zero at 0.78 eV, but with an ε₂ of 33 that is too damped to count as a plasmon. The lowest zero that is sharp, or has little loss, is the plasmon at 11.33 eV.", "For light polarised along c, the ε₂ of the transitions between bands is already over 1 at 0.3 eV, the lowest energy that is looked at, so no onset is given. A clear window, in which it stays under 1 just above the plasmon, is looked for only where the plasmon lies under 5 eV.", "At 633 nm, by axis, ε is 0.29 + 16i along a, −4.6 + 13i along b and −3.1 + 15i along c. Depending on the polarisation, it reflects 50% along a, 55% along b and 54% along c, a contrast of 5 points.", "The absorption of a small sphere of it in water has no strong, clear peak between 0.5 and 5 eV, but rises to 75 μm² per μm³ by 5 eV. The sphere's plasmon needs ε₁ near −3.5 and a small ε₂.", "From 2.06 eV to 2.66 eV, ε₁ is negative for one polarisation and positive for another, and that is the widest of several such stretches. But to count as hyperbolic it has to be larger in size than ε₂ in both, and no such range is 0.05 eV wide. Within that stretch it comes nearest at 2.32 eV, where ε is 3.0 + 15i along a, −2.2 + 9.6i along b and −0.14 + 15i along c."]}, "run_times": {"this_property": ["r²SCAN single point with independent-particle optics (10 atoms, 250 k-points, 161 bands, k·p interpolation between the k-points): 2.6 min on 4 vCPUs (AMD EPYC)."]}}